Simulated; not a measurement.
{"material": "Cmcm CaTi₂O₄(001) on P4₂/mnm RuO₂(110)", "family": "joints between two conductors", "design": {"substrate": "RuO2", "film": "CaTi2O4", "fit": 1}, "method": "One abrupt interface between two stoichiometric slabs in vacuum, at 0 K, with the film strained to the substrate. Indices are on the axes of each space group's standard setting. Each crystal was relaxed beforehand in r²SCAN+rVV10 in VASP. The learned potential PET-MAD ranked its faces and endings, and with D3 chose the arrangement, and but for magnetic metals and some other magnets set the film's thinning and inner displacements and each slab's far face, which DFT holds as they are. r²SCAN+rVV10 in our DFT code (PAW, 480 eV, dipole correction) relaxed up to 6 Å on each side of the interface, and the same atoms of each slab alone, for up to three pairs of endings. The values are those of the pair with the highest work of separation less the cost of its two cuts, which is the potential's less what the bare slabs gain in DFT.", "check_against_measurements": {"summary": "The works were compared with published values for 30 pairs. The 6 pairs of solid elements, whose values rest on estimated surface energies, were 0.27 J/m² off (root mean square), but the 24 of a metal on a carbide, nitride or boride, mostly measured as liquid drops and then raised by 28% (the median by which the solid metals' calculated surface energies exceed their liquids' measured surface tensions), were 1.3 J/m² too high on average, and their differences hardly beat predicting none (1.15 against 1.26 J/m²). The work functions of 41 faces, nearly all of elements, were 0.31 eV off, and 0.11 eV too low on average. Works between other compounds, and the distance, are unchecked. About a fifth of the library was added after this comparison: most of its magnets, ordered alloys and semimetals, every crystal of over 24 atoms, and those with Pr, Nd or a noble gas.", "properties": {"work of separation": {"bar": "missed, with an error in a change of 1.18 J/m², against a bar of 0.45 and 1.44 for predicting no change", "least_change_taken_as_resolved": "1.45 J/m²"}, "contact potential": {"bar": "missed, with an error in a change of 0.41 eV, against a bar of 0.30 and 0.82 for predicting no change", "least_change_taken_as_resolved": "0.45 eV"}}}, "warnings": ["Nothing tests how far the two crystals would react in time, or whether this interface could be grown. Other faces, endings or oxygen contents can give very different values."], "substrate": {"formula": "RuO2", "space_group": "P4_2/mnm", "lattice_lengths_A": [4.469, 4.469, 3.11], "face": "(110)", "cells_in_the_ending": 1, "outer_planes_before_relaxing": "O, Ru₂O₂ at 1.2 Å, O at 2.5 Å", "on_the_relaxed_bare_face": "each element's outermost atom lies at a depth of 0.0 Å for O and 1.1 Å for Ru", "bare_work_function_eV": 5.46}, "film": {"formula": "CaTi2O4", "space_group": "Cmcm", "lattice_lengths_A": [3.07, 9.7, 10.027], "face": "(001)", "cells_in_the_ending": 1, "outer_planes_before_relaxing": "CaO, O at 1.4 Å, Ti at 1.9 Å, O at 2.5 Å", "on_the_relaxed_bare_face": "each element's outermost atom lies at a depth of 0.0 Å for Ca, 0.0 Å for O and 1.8 Å for Ti", "note": "The lattice lengths are the unstrained crystal's, and the bare levels the strained film's.", "bare_work_function_eV": 2.45}, "fit": "4 cells of CaTi₂O₄(001) on 3 of RuO₂(110), with [100] along [1-10], in 59.0 Å² and 156 atoms; the film is strained by +2.9% and −3.8% in the plane and +0.9% along its normal", "values": {"work_of_separation_J_per_m2": 2.22, "shortest_distance_across_A": 2.18, "contact_potential_eV": -3.01}, "standard_errors": {"work_of_separation_J_per_m2": 0.03, "contact_potential_eV": 0.2, "shortest_distance_across_A": 0.2}, "definitions": {"work_of_separation_J_per_m2": "The energy to part the interface into two relaxed slabs, with the film still strained.", "shortest_distance_across_A": "The shortest distance between an atom of the substrate and one of the film.", "contact_potential_eV": "The film's work function less the substrate's, on the bare faces that join.", "standard_errors": "Rough allowances for tied endings, a field in a slab, charge in r²SCAN's bands or a semimetal's gap on the k-mesh. They aren't statistical, and leave out the method's own error."}, "search": ["the learned potential PET-MAD, with D3's dispersion, relaxed 32 placings of 2 pairs of endings, and has a work of separation of 2.16 J/m² for this one", "RuO₂ ends, before relaxing and in one cell of its face, in O, Ru₂O₂ at 1.2 Å, O at 2.5 Å", "CaTi₂O₄ ends, before relaxing and in one cell of its face, in CaO, O at 1.4 Å, Ti at 1.9 Å, O at 2.5 Å"], "other_endings": ["in the same DFT with CaTi₂O₄ ending in O, Ti at 0.4 Å, O at 1.1 Å, Ti at 1.7 Å, which ranks 0.05 J/m² behind: contact potential −2.62 eV and work of separation 2.15 J/m², with a bare work function of 2.85 eV for CaTi₂O₄ and Ti–O nearest across (its joined cell's furthest atom, of Ti, moved 1.12 Å; less sure, for the start of a reaction or of mixing)", "another pair of endings ties with the first, in this ranking or in the potential's alone, so its values could have come first"], "bonding": "shortest distance across 2.18 Å (Ca–O, the film's atom first); contacts within 1.17 times their covalent radii and 0.7 Å of both atoms' shortest: Ca–O 10.2 per nm² at 2.18–2.47 Å, Ca–Ru 1.7 per nm² at 2.89 Å", "structure": {"cell_A": [[0.0, 6.32, 0.0], [-9.331, 0.0, 0.0], [0.0, 0.0, 40.96]], "symbols": "O Ru Ru O O O O Ru Ru O O O O Ru Ru O O O O Ru Ru O O O O Ru Ru O O O O Ru Ru O O O O Ru Ru O O O O Ru Ru O O O O Ru Ru O O O O Ru Ru O O O O Ru Ru O O O O Ru Ru O O O O Ti O Ti O Ca O O Ti O Ti O Ca O O Ti O Ti O Ca O O Ti O Ti O Ca O O Ti O Ti O Ca O O Ti O Ti O Ca O O Ti O Ti O Ca O O Ti O Ti O Ca O O Ti O Ti O Ca O O Ti O Ti O Ca O O Ti O Ti O Ca O O Ti O Ti O Ca O", "substrate_atoms": 72, "positions_from_the_learned_potential_A": [[-6.22, 0.0, 6.78], [-6.22, 3.16, 8.05], [-4.67, 0.0, 7.87], [-4.66, 1.96, 7.9], [-4.66, 4.36, 7.9], [-6.22, 0.0, 9.16], [-6.22, 3.16, 9.92], [-6.22, 0.0, 11.1], [-4.67, 3.16, 11.13], [-4.66, 5.1, 11.12], [-4.66, 1.22, 11.12], [-6.22, 3.16, 12.35], [-6.22, 0.0, 13.05], [-6.22, 3.16, 14.31], [-4.66, 0.0, 14.28], [-4.66, 1.94, 14.27], [-4.66, 4.38, 14.31], [-6.21, 0.03, 15.46], [-6.2, 3.09, 16.27], [-6.25, 6.26, 17.36], [-4.64, 3.13, 17.52], [-4.69, 5.06, 17.46], [-4.7, 1.15, 17.69], [-6.29, 3.22, 18.78], [-3.11, 0.0, 6.78], [-3.11, 3.16, 8.05], [-1.56, 0.0, 7.87], [-1.55, 1.96, 7.9], [-1.55, 4.36, 7.9], [-3.11, 0.0, 9.16], [-3.11, 3.16, 9.92], [-3.11, 0.0, 11.1], [-1.56, 3.16, 11.13], [-1.55, 5.1, 11.12], [-1.55, 1.22, 11.12], [-3.11, 3.16, 12.35], [-3.11, 0.0, 13.05], [-3.12, 3.15, 14.3], [-1.56, 0.0, 14.28], [-1.56, 1.94, 14.27], [-1.56, 4.38, 14.31], [-3.1, 0.04, 15.52], [-3.13, 3.07, 16.25], [-3.15, 6.25, 17.39], [-1.56, 3.1, 17.46], [-1.57, 5.05, 17.45], [-1.57, 1.1, 17.91], [-3.04, 3.22, 18.74], [-0.0, 0.0, 6.78], [-9.33, 3.16, 8.05], [-7.78, 0.0, 7.87], [-7.77, 1.96, 7.9], [-7.77, 4.36, 7.9], [-9.33, 0.0, 9.16], [-0.0, 3.16, 9.92], [-9.33, 0.0, 11.1], [-7.78, 3.16, 11.13], [-7.77, 5.1, 11.12], [-7.77, 1.22, 11.12], [0.0, 3.16, 12.35], [0.0, 0.0, 13.05], [-0.0, 3.15, 14.29], [-7.78, 0.01, 14.28], [-7.77, 1.94, 14.27], [-7.77, 4.38, 14.31], [-0.02, 0.04, 15.5], [-0.0, 3.06, 16.21], [-9.32, 6.25, 17.36], [-7.8, 3.11, 17.45], [-7.78, 5.05, 17.39], [-7.78, 1.15, 17.56], [-9.33, 3.19, 18.6], [-7.35, 4.79, 34.18], [-6.24, 0.05, 33.61], [-5.0, 1.63, 33.06], [-8.48, 4.79, 32.54], [-7.13, 0.05, 31.99], [-6.04, 4.79, 30.6], [-9.0, 4.79, 30.62], [-7.08, 0.05, 29.18], [-8.44, 4.79, 28.74], [-4.93, 1.62, 28.1], [-6.08, 0.03, 27.46], [-7.43, 4.77, 27.03], [-8.46, 0.03, 25.57], [-5.51, 0.04, 25.57], [-7.39, 4.79, 24.15], [-6.11, 0.04, 23.69], [-4.87, 1.59, 23.22], [-8.44, 4.8, 22.34], [-7.03, 0.04, 21.94], [-5.91, 4.7, 20.35], [-9.22, 4.93, 20.77], [-2.68, 3.21, 34.18], [-1.57, 4.79, 33.61], [-0.34, 0.05, 33.06], [-3.81, 3.21, 32.54], [-2.46, 4.79, 31.99], [-1.37, 3.21, 30.6], [-4.34, 3.21, 30.62], [-2.42, 4.79, 29.18], [-3.77, 3.21, 28.74], [-0.26, 0.04, 28.1], [-1.42, 4.77, 27.46], [-2.77, 3.19, 27.03], [-3.8, 4.77, 25.57], [-0.85, 4.78, 25.57], [-2.68, 3.19, 24.2], [-1.42, 4.78, 23.7], [-0.18, 0.04, 23.21], [-3.75, 3.18, 22.47], [-2.41, 4.77, 22.03], [-1.37, 3.22, 20.35], [-4.48, 3.14, 20.9], [-7.35, 1.63, 34.18], [-6.24, 3.21, 33.61], [-5.0, 4.79, 33.06], [-8.48, 1.63, 32.54], [-7.13, 3.21, 31.99], [-6.04, 1.63, 30.6], [-9.0, 1.63, 30.62], [-7.08, 3.21, 29.18], [-8.44, 1.63, 28.74], [-4.93, 4.78, 28.1], [-6.08, 3.19, 27.46], [-7.43, 1.61, 27.03], [-8.46, 3.19, 25.57], [-5.51, 3.2, 25.57], [-7.38, 1.61, 24.15], [-6.13, 3.19, 23.7], [-4.88, 4.79, 23.19], [-8.41, 1.61, 22.33], [-7.1, 3.21, 21.98], [-5.82, 1.58, 20.14], [-9.22, 1.52, 20.78], [-2.68, 0.05, 34.18], [-1.57, 1.63, 33.61], [-0.34, 3.21, 33.06], [-3.81, 0.05, 32.54], [-2.46, 1.63, 31.99], [-1.37, 0.05, 30.6], [-4.34, 0.05, 30.62], [-2.42, 1.63, 29.18], [-3.77, 0.05, 28.74], [-0.26, 3.2, 28.1], [-1.42, 1.61, 27.46], [-2.77, 0.03, 27.03], [-3.8, 1.61, 25.57], [-0.85, 1.62, 25.57], [-2.71, 0.03, 24.16], [-1.42, 1.61, 23.7], [-0.21, 3.2, 23.14], [-3.76, 0.03, 22.41], [-2.41, 1.6, 22.02], [-1.52, 0.1, 20.27], [-4.24, 6.31, 20.67]], "relaxed_positions_A": [[-6.22, 0.0, 6.78], [-6.22, 3.16, 8.05], [-4.67, 0.0, 7.87], [-4.66, 1.96, 7.9], [-4.66, 4.36, 7.9], [-6.22, 0.0, 9.16], [-6.22, 3.16, 9.92], [-6.22, 0.0, 11.1], [-4.67, 3.16, 11.13], [-4.66, 5.1, 11.12], [-4.66, 1.22, 11.12], [-6.22, 3.16, 12.35], [-6.22, 0.0, 13.05], [-6.22, 3.17, 14.31], [-4.66, 0.01, 14.27], [-4.67, 1.94, 14.26], [-4.66, 4.39, 14.33], [-6.2, 0.05, 15.45], [-6.21, 3.05, 16.25], [-6.26, 6.22, 17.3], [-4.64, 3.12, 17.48], [-4.68, 5.03, 17.32], [-4.71, 1.15, 17.75], [-6.27, 3.34, 18.75], [-3.11, 0.0, 6.78], [-3.11, 3.16, 8.05], [-1.56, 0.0, 7.87], [-1.55, 1.96, 7.9], [-1.55, 4.36, 7.9], [-3.11, 0.0, 9.16], [-3.11, 3.16, 9.92], [-3.11, 0.0, 11.1], [-1.56, 3.16, 11.13], [-1.55, 5.1, 11.12], [-1.55, 1.22, 11.12], [-3.11, 3.16, 12.35], [-3.11, 0.0, 13.05], [-3.11, 3.16, 14.3], [-1.55, 0.01, 14.29], [-1.56, 1.93, 14.27], [-1.56, 4.39, 14.33], [-3.11, 0.04, 15.51], [-3.13, 3.01, 16.23], [-3.14, 6.21, 17.38], [-1.56, 3.05, 17.43], [-1.57, 5.0, 17.32], [-1.58, 1.06, 18.09], [-3.04, 3.31, 18.71], [-0.0, 0.0, 6.78], [-9.33, 3.16, 8.05], [-7.78, 0.0, 7.87], [-7.77, 1.96, 7.9], [-7.77, 4.36, 7.9], [-9.33, 0.0, 9.16], [-0.0, 3.16, 9.92], [-9.33, 0.0, 11.1], [-7.78, 3.16, 11.13], [-7.77, 5.1, 11.12], [-7.77, 1.22, 11.12], [0.0, 3.16, 12.35], [0.0, 0.0, 13.05], [0.0, 3.16, 14.29], [-7.78, 0.01, 14.27], [-7.77, 1.94, 14.26], [-7.77, 4.39, 14.33], [-0.0, 0.05, 15.51], [-0.0, 2.99, 16.21], [-9.34, 6.21, 17.38], [-7.8, 3.09, 17.45], [-7.8, 5.02, 17.29], [-7.76, 1.13, 17.69], [-9.34, 3.25, 18.6], [-7.36, 4.78, 34.22], [-6.25, 0.04, 33.65], [-5.02, 1.62, 33.09], [-8.49, 4.77, 32.58], [-7.14, 0.03, 32.03], [-6.05, 4.78, 30.64], [-9.02, 4.77, 30.65], [-7.1, 0.04, 29.22], [-8.45, 4.78, 28.78], [-4.94, 1.6, 28.14], [-6.1, 0.01, 27.5], [-7.45, 4.75, 27.07], [-8.48, 0.02, 25.61], [-5.53, 0.03, 25.61], [-7.41, 4.77, 24.18], [-6.12, 0.03, 23.74], [-4.86, 1.59, 23.29], [-8.48, 4.78, 22.39], [-7.05, 0.04, 21.98], [-5.98, 4.68, 20.47], [-9.25, 4.91, 20.82], [-2.7, 3.2, 34.22], [-1.59, 4.78, 33.65], [-0.35, 0.04, 33.09], [-3.83, 3.19, 32.58], [-2.48, 4.77, 32.03], [-1.39, 3.2, 30.64], [-4.35, 3.19, 30.65], [-2.43, 4.78, 29.22], [-3.79, 3.2, 28.78], [-0.28, 0.02, 28.14], [-1.43, 4.75, 27.5], [-2.78, 3.17, 27.07], [-3.81, 4.76, 25.61], [-0.86, 4.76, 25.61], [-2.71, 3.17, 24.23], [-1.44, 4.77, 23.74], [-0.19, 0.05, 23.26], [-3.75, 3.17, 22.47], [-2.43, 4.74, 22.06], [-1.39, 3.2, 20.32], [-4.53, 3.09, 20.93], [-7.36, 1.62, 34.22], [-6.25, 3.2, 33.65], [-5.02, 4.78, 33.09], [-8.49, 1.61, 32.58], [-7.14, 3.19, 32.03], [-6.05, 1.62, 30.64], [-9.02, 1.61, 30.65], [-7.1, 3.2, 29.22], [-8.45, 1.62, 28.78], [-4.94, 4.76, 28.14], [-6.1, 3.17, 27.5], [-7.45, 1.59, 27.07], [-8.48, 3.18, 25.61], [-5.53, 3.19, 25.61], [-7.4, 1.61, 24.18], [-6.14, 3.18, 23.74], [-4.89, 4.76, 23.23], [-8.38, 1.6, 22.33], [-7.12, 3.19, 22.02], [-5.79, 1.57, 19.94], [-9.24, 1.52, 20.82], [-2.7, 0.04, 34.22], [-1.59, 1.62, 33.65], [-0.35, 3.2, 33.09], [-3.83, 0.03, 32.58], [-2.48, 1.61, 32.03], [-1.39, 0.04, 30.64], [-4.35, 0.03, 30.65], [-2.43, 1.62, 29.22], [-3.79, 0.04, 28.78], [-0.28, 3.18, 28.14], [-1.43, 1.59, 27.5], [-2.78, 0.01, 27.07], [-3.81, 1.6, 25.61], [-0.86, 1.61, 25.61], [-2.73, 0.03, 24.19], [-1.43, 1.59, 23.74], [-0.22, 3.16, 23.2], [-3.81, 0.03, 22.44], [-2.42, 1.6, 22.05], [-1.58, 0.08, 20.34], [-4.29, 6.29, 20.71]], "largest_force_eV_per_A": 0.068}, "run_times": ["structure search with the learned potential PET-MAD and D3 (156 atoms): 251 s on 16 vCPUs (Intel Xeon).", "r²SCAN+rVV10 relaxation of a slab in our DFT code, 2 runs (72 to 156 atoms): 162 to 1,130 s each on 16 vCPUs (Intel Xeon).", "r²SCAN+rVV10 single point of a slab in our DFT code, 2 runs (72 to 156 atoms): 81 to 640 s each on 16 vCPUs (Intel Xeon).", "r²SCAN+rVV10 relaxation of a slab in our DFT code, 3 runs (84 to 156 atoms): 488 to 3,720 s each on 16 vCPUs (Intel Xeon).", "r²SCAN+rVV10 single point of a slab in our DFT code, 3 runs (84 to 156 atoms): 306 to 2,506 s each on 16 vCPUs (Intel Xeon)."]}